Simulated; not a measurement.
{"formula": "NiRh2S2", "space_group": "Ibam", "property": "Bader charges", "method": {"name": "r²SCAN, with Bader's analysis of the density", "program": "our DFT code", "known_error": "In our tests on over 100 crystals, our DFT code's and VASP's mean charges of an element differed by 0.01 e in the median, and by about 0.3 e at most, in perchlorates, where our DFT code's match a calculation with all the electrons."}, "notes": ["A Bader charge is not an oxidation state: in a salt it's usually smaller, and in an alloy it also counts how the atoms share the space.", "Our own script averages the atoms' charges, and gives any maximum of the density on a bond between two like atoms of a non-metal or metalloid to those atoms.", "Electrons between the atoms, as in an electride, count as an atom's unless the density has a maximum there."], "structure": {"cell": {"a": 5.782, "b": 9.826, "c": 4.745}, "sites": [["Ni", "4a", 0, 0, 0.25], ["Rh", "8j", 0.1184, 0.3779, 0], ["S", "8j", 0.2301, 0.1424, 0]], "relaxed_in": "r²SCAN", "starting_structure": "a calculated one from the Alexandria database"}, "values": {"mean_charges_e": {"Ni": 0.36, "Rh": 0.29, "S": -0.47}, "mean_basin_volumes_Å3": {"Ni": 9.8, "Rh": 14.2, "S": 14.6}}, "ground_state": {"method": "r²SCAN", "program": "our DFT code", "energy_above_hull_meV_per_atom": 109, "magnetic_order": "none"}, "run_times": {"this_property": ["Our DFT code, r²SCAN single point with Bader charges (10 atoms, 768 k-points): 66 s on 4 vCPUs (Intel Xeon)."]}}